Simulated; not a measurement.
{"step": "Ti(CH2)Cl3* → TiCl3* + CH2*", "face": "TiN(100)", "about": "Part of a network of reactions for the thermal atomic layer deposition of TiN on itself. The slab was cut from the crystal at rev-vdW-DF2's lattice (a = 4.230 Å), and is 6.4 Å thick, with its lowest 50% of atoms held and N and Ti outermost. In rev-vdW-DF2 it had the lowest surface energy of 6 endings with the film's own formula, of 6 low-index faces that aren't polar, each in its smallest cell. In rev-vdW-DF2's tests of this slab with Cl, CO and an adatom, a finer k-mesh than the energies' moved an energy of adsorption by up to 0.03 eV (1.4%), a wider cell (where the site was the same) by 0.010 eV (0.5%), and more held layers by 0.12 eV (6.2%), where the percentages are of those energies' mean size. Its low work function can bring the program's warning of density in the vacuum, but 7.5 Å more vacuum moved the energies of NH₃, NH₂ and Br by under 0.001 eV (0.1% of their binding). Vibrations are taken on a rigid slab, so by the reduced mass the stretch of a bond to one of its N, other than H's, can be a quarter or more too low.", "method": "Plane-wave PAW DFT in our DFT code. rev-vdW-DF2 made the structures and vibrations, from starts that learned potentials proposed, and r²SCAN+rVV10, optB88-vdW and RPBE are single points on those structures. optB88-vdW is close kin to rev-vdW-DF2, so their agreement shows little, and RPBE has no dispersion, so it binds large fragments too weakly. A star marks what is adsorbed. Each fragment is alone in its cell on a clean face, where a film that grows is crowded and rough. Energies are electronic, with no zero-point energy unless they say so. The slab is Ti48N48, with its lowest 48 atoms held, in a cell of 1.07 nm² by 22.5 Å, with a dipole correction. Its k-mesh is 2×2 shifted for structures and 3×3 for energies, which are extrapolated from a Gaussian smearing of 0.2 eV. Each energy had a search for lower electronic states. rev-vdW-DF2's also tested for a magnet, and the other methods have spin only where it found one. Wavenumbers are with the slab held still, so by the reduced mass the stretch of a bond to one of its atoms is too low, by up to about half where that atom is much the lighter. Reactants and products are each at their lowest found, and apart, from runs that aren't among those timed here. Atoms count as bonded within 1.22 times the sum of their covalent radii plus 0.1 Å, and hollows of different stacking aren't told apart.", "search": "The learned potential PET-MAD began 18 scans and 40 guesses with the bonds half made, and refined the lowest, which it also tried at 24 other places. Another learned potential climbed from 32 copies of the lowest tops. DFT tried 2 of the lowest paths, and a lower one may exist. Moves between sites and conformers are taken to be faster than the step. One calculator jumped between all these structures, which is the likely cause of any warning on its trajectory's energy.", "known_errors": ["Against 15 barriers of small molecules on Ru, Rh, Ir and NiAl, derived from measurements (three are those of functionals that match molecular beams, one of them RPBE), the mean absolute error was 0.41 eV (46% of the mean size) in rev-vdW-DF2, 0.50 (55%) in r²SCAN+rVV10, 0.35 (39%) in optB88-vdW and 0.16 (18%) in RPBE. On average rev-vdW-DF2 put the 7 from the gas 0.56 eV (77%) too low, the 5 splittings on the surface 0.29 eV (31%) too low and the 3 recombinations 0.28 eV (22%) too high. In rev-vdW-DF2, 29 differences between them of over 0.2 eV (0.87 on average) were 58% off, and 86% had the right sign. So rev-vdW-DF2 missed our pass mark (0.2 eV and 25%, with differences under 50% off and 85% right in sign). RPBE met it. Trends between faces are barely tested. No measured case had a halogen, a precursor or a large ligand, or was on Mo or a silicide.", "In all 26 whole reactions that were checked against tabulated enthalpies (of metal halides, carbonyls and RuO₄), all four methods put the way from the gaseous precursor to the film too far uphill, by a mean 1.6 to 1.9 eV a molecule (47% to 57% of the mean size). Their spread doesn't show this error, and how it's shared among the steps is unknown.", "A random 162 steps were searched again on PET-MAD alone, about three times as hard and from another seed. In rev-vdW-DF2 its top was over 0.1 eV lower (about 14% of a typical barrier) in 24, and that much higher in 11. Only 10 of the lower ones were converged saddles that lead to the products, and those were at most 0.5 eV lower.", "As a test of the program alone, VASP made r²SCAN+rVV10 single points on the same structures for 1099 steps of smaller fragments without spin. Its barriers differed from our DFT code's by a mean 0.004 eV (0.6% of their mean size), and by at most 0.03."], "outcome": "The top is a saddle that was converged on DFT's forces, with a negative curvature along its mode. DFT relaxations from its two sides gave the structures before and after it. Those could stop at 0.05 eV/Å, so either may be a shelf and no true minimum.", "top_above_the_reactants_eV": {"rev-vdW-DF2": 1.91, "r²SCAN+rVV10": 2.24, "optB88-vdW": 2.04, "RPBE": 2.1, "range": "0.33 eV, 16% of their mean size (0.33 eV without RPBE)"}, "reaction_energy_eV": {"rev-vdW-DF2": 1.49, "r²SCAN+rVV10": 1.67, "optB88-vdW": 1.58, "RPBE": 1.53, "range": "0.18 eV, 11% of their mean size (0.18 eV without RPBE)", "signs": "agree"}, "rates": {"about": "By transition-state theory, at kT/h over the highest in free energy of the top and the two sides, with no tunnelling, diffusion or count of equivalent paths. Where two fragments meet, a constant is per site, and is to be multiplied by both coverages. The adsorbate's atoms vibrate harmonically on a rigid slab, with imaginary modes and those under 50 cm⁻¹ raised to that, which understates the entropy of what is loosely bound.", "°C": [200, 300, 400], "forward": {"rev-vdW-DF2_zero_point_change_to_the_top_eV": 0.02, "rev-vdW-DF2_prefactor_over_the_top_at_300_°C_per_s": "1.0e+13", "log10_rate_constant_per_s": {"rev-vdW-DF2": [-7.6, -4.0, -1.5], "r²SCAN+rVV10": [-11.1, -6.9, -3.9], "optB88-vdW": [-8.9, -5.1, -2.4], "RPBE": [-9.6, -5.7, -2.9], "range": [3.5, 2.9, 2.4], "range_without_RPBE": [3.5, 2.9, 2.4]}}, "backward": {"rev-vdW-DF2_zero_point_change_to_the_top_eV": -0.01, "rev-vdW-DF2_prefactor_over_the_top_at_300_°C_per_s": "1.5e+12", "log10_rate_constant_per_s": {"rev-vdW-DF2": [7.7, 8.5, 9.1], "r²SCAN+rVV10": [6.1, 7.2, 8.0], "optB88-vdW": [7.4, 8.2, 8.8], "RPBE": [6.2, 7.2, 8.0], "range": [1.6, 1.3, 1.1], "range_without_RPBE": [1.6, 1.3, 1.1]}}}, "in_rev-vdW-DF2": {"apart": {"Ti(CH2)Cl3*": "Ti to 1 N and 4 Ti; C to 1 Ti; Cl to 1 Ti (×3)", "TiCl3*": "Ti to 1 N and 4 Ti; Cl to 1 Ti (×3)", "CH2*": "C to 1 N and 1 Ti"}, "along_the_path": {"before": {"eV_against_the_top_on_the_structures_mesh": -0.43, "parting_Ti1–C2_Å": 2.67, "bonded": "Ti to 1 N and 4 Ti; C to 1 N and 2 Ti; Cl to 1 Ti (×3)"}, "top": {"eV_against_the_top_on_the_structures_mesh": 0.0, "parting_Ti1–C2_Å": 3.6, "bonded": "Ti to 1 N and 4 Ti; C to 1 N and 2 Ti; Cl to 1 Ti (×3)"}, "after": {"eV_against_the_top_on_the_structures_mesh": -0.32, "parting_Ti1–C2_Å": 3.69, "bonded": "Ti to 1 N and 4 Ti; C to 1 N and 2 Ti; Cl to 1 Ti (×3)"}}, "at_the_top": {"bonds_to_the_slab_Å": {"Ti1–N(s)": [1.94], "Ti1–Ti(s)": [2.71, 3.01, 3.04, 3.41], "C2–N(s)": [1.44], "C2–Ti(s)": [2.23, 2.33], "Cl5–Ti(s)": [2.61], "Cl6–Ti(s)": [2.64], "Cl7–Ti(s)": [2.58]}, "own_bonds_Å": {"C2–H3": 1.11, "C2–H4": 1.1, "Ti1–Cl5": 2.34, "Ti1–Cl6": 2.32, "Ti1–Cl7": 2.32}, "bader_charge_e": -0.5, "bader_charges_e": {"Ti1": 1.57, "C2": -0.11, "H3": 0.01, "H4": 0.02, "Cl5": -0.66, "Cl6": -0.67, "Cl7": -0.64}, "work_function_eV": {"clean": 3.17, "with_it": 3.97}, "d_band_centre_of_the_bonded_atoms_when_clean_eV": 0.79, "largest_move_of_a_slab_atom_Å": 0.2, "wavenumbers_cm-1": "388i 70 79 98 116 136 147 154 165 232 251 335 350 379 414 692 826 1021 1398 2807 2932", "structure_Å": "Ti1 0.00 0.00 2.00; C2 3.35 -1.11 1.32; H3 4.14 -1.70 1.85; H4 2.64 -0.80 2.10; Cl5 0.64 -2.18 2.56; Cl6 0.23 2.24 2.58; Cl7 -2.24 -0.31 2.51; Ti(s) -1.78 -0.31 -0.03; Ti(s) -0.01 2.25 -0.05; Ti(s) 2.64 0.60 -0.08; Ti(s) 0.71 -2.09 -0.05; N(s) 0.42 0.08 0.11; Ti(s) 5.04 -1.07 -0.13; N(s) 2.83 -1.65 0.10"}}, "run_times": ["a search for a fragment's poses with the learned potential PET-MAD (103 atoms): 527 s on 16 vCPUs (AMD EPYC).", "a search for a step's saddles with the learned potential PET-MAD (103 atoms): 1,368 s on 16 vCPUs (Intel Xeon).", "rev-vdW-DF2 search for a saddle and its ends in our DFT code, with the learned potential PET-MAD choosing the steps, 2 runs (103 atoms): 440 to 590 s each on 16 vCPUs (AMD EPYC, Intel Xeon).", "rev-vdW-DF2 relaxation of a slab in our DFT code (96 atoms): 72 s on 16 vCPUs (Intel Xeon).", "rev-vdW-DF2 single point on a slab in our DFT code, with a search for lower electronic states, 3 runs (96 to 103 atoms): 50 to 385 s each on 16 vCPUs (AMD EPYC, Intel Xeon).", "r²SCAN+rVV10 single point on a slab in our DFT code, with a search for lower electronic states, 2 runs (96 to 103 atoms): 131 to 519 s each on 16 vCPUs (AMD EPYC, Intel Xeon).", "optB88-vdW single point on a slab in our DFT code, with a search for lower electronic states, 2 runs (96 to 103 atoms): 53 to 105 s each on 16 vCPUs (AMD EPYC, Intel Xeon).", "RPBE single point on a slab in our DFT code, with a search for lower electronic states, 2 runs (96 to 103 atoms): 47 to 66 s each on 16 vCPUs (Intel Xeon).", "searches for saddles and their ends with a learned potential, and not DFT (103 atoms): 26 s on one shared H100.", "rev-vdW-DF2 force constants of an adsorbate by finite differences in our DFT code, 2 runs (103 atoms): 449 to 741 s each on 16 vCPUs (AMD EPYC, Intel Xeon)."]}